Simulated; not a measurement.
{"series": "an adatom's exchange into the top layer, as the crystal changes (dopant: S; face: (001)-2×1; cover: none; strain: that of growth on Si)", "what_changes": "the crystal", "about": "These values are gathered from the members' own records, and the series may have further members that aren't given here. A pair of members is compared in the methods that have both. The methods disagree on it if two put it in opposite orders, each by more than any stated margin, and it's otherwise too close to tell if one is within that margin. Signs are counted likewise. A percentage is null where the mean size is within the margin. Agreement between methods doesn't show that they're right.", "quantities": [{"quantity": "the barrier from the lowest earlier minimum on the surface to the saddle, in eV", "methods_and_checks": ["Plane-wave PAW DFT on slabs in the DFT code, with no zero-point terms. A learned potential proposed the structures, r²SCAN+rVV10 converged them, and any other method is a single point on those. This sort of step hasn't been checked against measurements. Where 17 of our saddles' energies from the gas were set against experiments, mostly for small molecules on silicon and metals, r²SCAN+rVV10 was off by 0.38 eV on average (70% of their mean size), and too low in 16. On the same structures the error was 0.30 eV (55%) in rev-vdW-DF2, 0.28 eV (51%) in RPBE. RPBE has no dispersion term, so can put a state that dispersion binds, as it does a large adsorbed molecule, far too high. The methods' agreement is therefore also counted without it."], "members": [{"member": "Si", "note": "Its own record lists a doubt. In one of its states a bare dimer is flat, and the methods disagree on what that costs. ", "r²SCAN+rVV10": 2.01, "HSE06-D3(BJ)": 2.05, "rev-vdW-DF2": 1.69, "RPBE": 1.85}, {"member": "Si₀.₅Ge₀.₅", "note": "Its own record lists a doubt. ", "r²SCAN+rVV10": 1.69, "HSE06-D3(BJ)": 1.73, "rev-vdW-DF2": 1.43, "RPBE": 1.57}, {"member": "Si₀.₇₅Ge₀.₂₅", "note": "Its own record lists a doubt. In one of its states a bare dimer is flat, and the methods disagree on what that costs. ", "r²SCAN+rVV10": 1.89, "HSE06-D3(BJ)": 1.9, "rev-vdW-DF2": 1.58, "RPBE": 1.74}], "agreement": {"margin": 0.03, "all methods but RPBE": {"on_each_member's_sign": {"agree": 3, "disagree": 0}, "on_each_pair's_order": {"agree": 3, "disagree": 0}}, "all methods": {"on_each_member's_sign": {"agree": 3, "disagree": 0}, "on_each_pair's_order": {"agree": 3, "disagree": 0}}, "HSE06-D3(BJ) against r²SCAN+rVV10": {"on_each_member's_sign": {"agree": 3, "disagree": 0}, "on_each_pair's_order": {"agree": 3, "disagree": 0}, "mean_difference": 0.03, "mean_absolute_difference_as_percent_of_the_mean_size": 1.6, "mean_absolute_difference_in_changes_between_members_as_percent_of_their_mean_size": 9.4}, "rev-vdW-DF2 against r²SCAN+rVV10": {"on_each_member's_sign": {"agree": 3, "disagree": 0}, "on_each_pair's_order": {"agree": 3, "disagree": 0}, "mean_difference": -0.297, "mean_absolute_difference_as_percent_of_the_mean_size": 15.9, "mean_absolute_difference_in_changes_between_members_as_percent_of_their_mean_size": 18.7}, "RPBE against r²SCAN+rVV10": {"on_each_member's_sign": {"agree": 3, "disagree": 0}, "on_each_pair's_order": {"agree": 3, "disagree": 0}, "mean_difference": -0.143, "mean_absolute_difference_as_percent_of_the_mean_size": 7.7, "mean_absolute_difference_in_changes_between_members_as_percent_of_their_mean_size": 12.5}}}, {"quantity": "the largest rise on the whole way from the reactants to the products, any desorption included, in eV", "methods_and_checks": ["Plane-wave PAW DFT on slabs in the DFT code, with no zero-point terms. A learned potential proposed the structures, r²SCAN+rVV10 converged them, and any other method is a single point on those. This sort of step hasn't been checked against measurements. Where 17 of our saddles' energies from the gas were set against experiments, mostly for small molecules on silicon and metals, r²SCAN+rVV10 was off by 0.38 eV on average (70% of their mean size), and too low in 16. On the same structures the error was 0.30 eV (55%) in rev-vdW-DF2, 0.28 eV (51%) in RPBE. RPBE has no dispersion term, so can put a state that dispersion binds, as it does a large adsorbed molecule, far too high. The methods' agreement is therefore also counted without it."], "members": [{"member": "Si", "note": "Its own record lists a doubt. In one of its states a bare dimer is flat, and the methods disagree on what that costs. ", "r²SCAN+rVV10": 2.01, "HSE06-D3(BJ)": 2.05, "rev-vdW-DF2": 1.69, "RPBE": 1.85}, {"member": "Si₀.₅Ge₀.₅", "note": "Its own record lists a doubt. ", "r²SCAN+rVV10": 1.69, "HSE06-D3(BJ)": 1.73, "rev-vdW-DF2": 1.43, "RPBE": 1.57}, {"member": "Si₀.₇₅Ge₀.₂₅", "note": "Its own record lists a doubt. In one of its states a bare dimer is flat, and the methods disagree on what that costs. ", "r²SCAN+rVV10": 1.89, "HSE06-D3(BJ)": 1.9, "rev-vdW-DF2": 1.58, "RPBE": 1.74}], "agreement": {"margin": 0.03, "all methods but RPBE": {"on_each_member's_sign": {"agree": 3, "disagree": 0}, "on_each_pair's_order": {"agree": 3, "disagree": 0}}, "all methods": {"on_each_member's_sign": {"agree": 3, "disagree": 0}, "on_each_pair's_order": {"agree": 3, "disagree": 0}}, "HSE06-D3(BJ) against r²SCAN+rVV10": {"on_each_member's_sign": {"agree": 3, "disagree": 0}, "on_each_pair's_order": {"agree": 3, "disagree": 0}, "mean_difference": 0.03, "mean_absolute_difference_as_percent_of_the_mean_size": 1.6, "mean_absolute_difference_in_changes_between_members_as_percent_of_their_mean_size": 9.4}, "rev-vdW-DF2 against r²SCAN+rVV10": {"on_each_member's_sign": {"agree": 3, "disagree": 0}, "on_each_pair's_order": {"agree": 3, "disagree": 0}, "mean_difference": -0.297, "mean_absolute_difference_as_percent_of_the_mean_size": 15.9, "mean_absolute_difference_in_changes_between_members_as_percent_of_their_mean_size": 18.7}, "RPBE against r²SCAN+rVV10": {"on_each_member's_sign": {"agree": 3, "disagree": 0}, "on_each_pair's_order": {"agree": 3, "disagree": 0}, "mean_difference": -0.143, "mean_absolute_difference_as_percent_of_the_mean_size": 7.7, "mean_absolute_difference_in_changes_between_members_as_percent_of_their_mean_size": 12.5}}}, {"quantity": "the reaction energy, in eV", "methods_and_checks": ["Plane-wave PAW DFT on slabs in the DFT code, with no zero-point terms. A learned potential proposed the structures, r²SCAN+rVV10 converged them, and any other method is a single point on those. This sort of step hasn't been checked against measurements. Where 17 of our saddles' energies from the gas were set against experiments, mostly for small molecules on silicon and metals, r²SCAN+rVV10 was off by 0.38 eV on average (70% of their mean size), and too low in 16. On the same structures the error was 0.30 eV (55%) in rev-vdW-DF2, 0.28 eV (51%) in RPBE. RPBE has no dispersion term, so can put a state that dispersion binds, as it does a large adsorbed molecule, far too high. The methods' agreement is therefore also counted without it."], "members": [{"member": "Si", "note": "Its own record lists a doubt. In one of its states a bare dimer is flat, and the methods disagree on what that costs. ", "r²SCAN+rVV10": 0.56, "HSE06-D3(BJ)": 0.63, "rev-vdW-DF2": 0.42, "RPBE": 0.54}, {"member": "Si₀.₅Ge₀.₅", "note": "Its own record lists a doubt. ", "r²SCAN+rVV10": 0.5, "HSE06-D3(BJ)": 0.55, "rev-vdW-DF2": 0.33, "RPBE": 0.43}, {"member": "Si₀.₇₅Ge₀.₂₅", "note": "Its own record lists a doubt. In one of its states a bare dimer is flat, and the methods disagree on what that costs. ", "r²SCAN+rVV10": 0.6, "HSE06-D3(BJ)": 0.7, "rev-vdW-DF2": 0.42, "RPBE": 0.54}], "agreement": {"margin": 0.03, "all methods but RPBE": {"on_each_member's_sign": {"agree": 3, "disagree": 0}, "on_each_pair's_order": {"agree": 2, "disagree": 0, "too_close_to_tell": 1}}, "all methods": {"on_each_member's_sign": {"agree": 3, "disagree": 0}, "on_each_pair's_order": {"agree": 2, "disagree": 0, "too_close_to_tell": 1}}, "HSE06-D3(BJ) against r²SCAN+rVV10": {"on_each_member's_sign": {"agree": 3, "disagree": 0}, "on_each_pair's_order": {"agree": 3, "disagree": 0}, "mean_difference": 0.0733, "mean_absolute_difference_as_percent_of_the_mean_size": 13.3, "mean_absolute_difference_in_changes_between_members_as_percent_of_their_mean_size": 50.0}, "rev-vdW-DF2 against r²SCAN+rVV10": {"on_each_member's_sign": {"agree": 3, "disagree": 0}, "on_each_pair's_order": {"agree": 2, "disagree": 0, "too_close_to_tell": 1}, "mean_difference": -0.163, "mean_absolute_difference_as_percent_of_the_mean_size": 29.5, "mean_absolute_difference_in_changes_between_members_as_percent_of_their_mean_size": 40.0}, "RPBE against r²SCAN+rVV10": {"on_each_member's_sign": {"agree": 3, "disagree": 0}, "on_each_pair's_order": {"agree": 2, "disagree": 0, "too_close_to_tell": 1}, "mean_difference": -0.05, "mean_absolute_difference_as_percent_of_the_mean_size": 9.0, "mean_absolute_difference_in_changes_between_members_as_percent_of_their_mean_size": 50.0}}}]}